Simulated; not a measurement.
{"material": "amorphous SiO₂/largely crystalline HfO₂ with an oxide layer of 50% Po and 50% Ta", "family": "dipole layers between amorphous silica and largely crystalline hafnia", "design": {"dopant": "Po", "codopant": "Ta", "share": 50}, "added_cations_1e14_per_cm2": {"Po": 3.63, "Ta": 3.63}, "method": "Learned potentials made this structure. NEP89 quenched the two films, and PET-MAD relaxed them, and then, with every mass set to 25 u, melted the middle of the stack at 5000 K, held it at 3200 K for 4.5 ps, cooled it to 1400 K in 9 ps and then to 100 K, and relaxed it. r²SCAN at 500 eV (PAW, Γ point, dipole correction) then relaxed it for up to 12 steps, towards 0.12 eV/Å. Atoms tagged 0 stayed where the potentials put them, and those tagged 2 moved as one body. The undoped stacks' and crystalline oxides' values were calculated beforehand in the DFT code, with the same PAW files. A threshold shift is the vacuum step of a blank, which is the same stack with a layer of HfO₂, less this stack's.", "check_against_measurements": "This method missed its check: for six elements, differences between mean shifts were 0.32 V off, where 0.25 was allowed and predicting no change gives 0.44. That supports a large change's direction, and not its size. The other quantities are unchecked. No measured shift was compared for Po.", "limits": "There is no silicon channel, gate metal or fixed charge, and the layer was put at the interface by hand. The potentials have no explicit long-range electrostatics. PET-MAD's energies favour large dipoles more than r²SCAN's do, so it probably exaggerates differences between layers. The slab's free faces can set its gap. The melt's height is fixed by an assumed volume for each oxide, which the added thickness mostly repeats.", "note": "This is one small glass. Its step scatters from glass to glass by 0.6 to 1.2 V, depending on the layer, so only the mean of many is a prediction. A state's shares are as the DFT code divides it among the atoms, and another division would give other shares.", "zero_of_the_shifts": "The blank only adds HfO₂ to HfO₂, which should shift nothing, yet its vacuum step lies 0.26 ± 0.05 V from that of the stack with no layer, for an unknown cause. So the zero of these shifts is unsure by about that much, and those from the blank were mostly more negative than the measured ones.", "threshold_shift_of_all_cells_V": {"mean": -0.796, "standard_error": 0.076, "cells": 125, "mean_from_the_stack_with_no_layer": -0.512}, "r2SCAN": {"vacuum_step_hafnia_less_silica_eV": -0.372, "slab_gap_eV": 2.996, "highest_filled_state_shares": {"Si": 0.0, "O": 0.95, "Hf": 0.05, "Ta": 0.0, "Po": 0.0}, "lowest_empty_state_shares": {"Si": 0.01, "O": 0.47, "Hf": 0.03, "Ta": 0.04, "Po": 0.45}, "threshold_shift_V": -1.229, "largest_force_left_eV_per_angstrom": 0.439, "dopants": {"Po": {"effective_coordination_number": 4.15, "oxygen_bond_angstrom": 2.123, "share_of_its_oxygens_on_Si": 0.12, "share_of_its_oxygens_on_Hf": 0.62}, "Ta": {"effective_coordination_number": 4.58, "oxygen_bond_angstrom": 1.9, "share_of_its_oxygens_on_Si": 0.22, "share_of_its_oxygens_on_Hf": 0.56}}, "Si_O_Si_bridges": 44, "oxygens_on_one_Si": 8, "O_O_bonds": 0}, "structure_from_the_learned_potentials": {"cell_angstrom": [10.5, 10.5, 30.0], "elements": "Si Si Si Si O Si O O O O O O O O Si O Si O O O O Si Si O Si O Si Si O Si O Si O O Si O O Si Si O Si O O O Si O Si O O O O O O O O Si O O O Si O O O O O O Si O O O Si O O O O Hf Hf Hf O O Hf O Hf O Hf O O Hf O O Hf Hf O O Hf Hf O O Hf Hf O O O O Hf O O Hf O Hf O O Hf O O O O O O O Hf O O O O Hf Hf O O O O O Hf Hf O O O O O O O O Hf Hf O O Ta O O O Ta O O O Po O O O O O O Ta Po O Ta Po O O O Po", "tags": "10110101010010101001100110010000001010010001110011011111001011010101111012222222211112211112212111111122111221212121221211121121221112221212222211111111111111111111111111", "positions_angstrom": [[0.611, 0.18, 14.837], [0.029, 0.477, 6.403], [2.764, 1.544, 12.956], [1.887, 2.34, 10.067], [0.359, 4.674, 5.764], [9.464, 2.79, 11.061], [9.82, 3.483, 7.786], [9.176, 1.351, 11.704], [0.684, 6.24, 7.974], [8.556, 9.376, 12.248], [0.181, 1.954, 5.752], [3.672, 9.9, 8.056], [0.007, 7.678, 10.05], [10.15, 7.222, 5.775], [4.429, 3.736, 9.714], [7.643, 7.976, 5.853], [10.33, 6.21, 9.37], [6.54, 6.491, 7.651], [8.519, 3.264, 5.483], [5.118, 2.529, 10.585], [5.952, 4.994, 14.268], [5.299, 6.483, 8.663], [2.772, 0.63, 7.454], [4.416, 7.848, 12.999], [5.13, 1.038, 11.316], [7.267, 3.893, 7.706], [9.726, 9.904, 8.924], [2.42, 4.529, 13.981], [4.418, 3.445, 8.155], [9.18, 8.419, 6.28], [9.658, 9.838, 5.604], [4.358, 3.107, 6.584], [4.987, 6.878, 5.572], [2.139, 1.494, 8.682], [10.335, 5.299, 12.247], [1.559, 10.446, 6.612], [1.464, 8.747, 12.125], [0.732, 6.16, 6.344], [6.57, 6.749, 6.063], [5.162, 7.957, 9.364], [3.713, 6.039, 6.235], [9.44, 8.628, 7.899], [3.912, 6.239, 7.839], [4.318, 1.078, 12.735], [4.02, 9.145, 9.446], [3.239, 9.135, 14.959], [8.556, 4.02, 8.66], [9.779, 0.637, 7.848], [1.829, 0.572, 13.841], [9.673, 6.687, 12.785], [2.232, 6.563, 5.842], [0.343, 2.736, 10.22], [5.207, 5.23, 9.813], [1.052, 10.234, 16.338], [8.306, 3.142, 9.974], [8.164, 0.146, 11.335], [7.074, 5.351, 5.412], [8.817, 5.601, 8.984], [2.359, 5.065, 15.501], [9.993, 3.36, 6.175], [0.361, 5.384, 10.683], [2.212, 1.526, 11.429], [3.708, 4.437, 5.887], [0.569, 10.008, 9.844], [3.584, 1.677, 6.496], [1.029, 4.936, 13.257], [7.146, 3.866, 6.081], [2.847, 3.683, 10.116], [2.667, 8.369, 9.894], [8.403, 10.147, 9.813], [1.211, 8.672, 10.532], [5.812, 2.971, 5.851], [3.046, 7.353, 17.981], [0.81, 6.514, 24.535], [7.814, 6.513, 24.528], [4.313, 10.395, 23.057], [6.062, 2.559, 24.158], [7.813, 10.396, 23.059], [6.063, 4.03, 22.765], [9.565, 6.558, 22.572], [9.562, 2.559, 24.164], [5.407, 0.711, 15.714], [10.078, 8.441, 16.742], [4.227, 2.312, 20.569], [2.677, 0.851, 20.332], [6.064, 6.557, 22.572], [9.563, 4.03, 22.773], [2.73, 9.191, 17.06], [10.374, 9.241, 14.422], [6.066, 0.473, 18.61], [9.542, 10.443, 19.956], [7.813, 5.144, 23.054], [7.809, 3.707, 24.585], [2.022, 2.668, 19.562], [0.813, 5.146, 23.06], [5.173, 7.197, 17.886], [4.426, 10.428, 20.967], [7.124, 7.219, 13.503], [1.555, 5.852, 17.218], [3.922, 3.818, 19.315], [10.404, 6.904, 18.063], [7.587, 2.259, 16.704], [2.559, 1.31, 22.575], [2.562, 9.283, 22.774], [9.964, 6.579, 20.194], [9.199, 4.763, 19.271], [7.408, 4.958, 17.072], [0.811, 10.397, 23.06], [6.064, 1.307, 22.574], [7.195, 4.84, 18.98], [2.559, 6.561, 22.576], [4.714, 7.714, 19.915], [4.313, 5.145, 23.056], [4.113, 5.134, 20.945], [4.314, 6.512, 24.53], [7.776, 9.428, 14.956], [9.562, 9.281, 22.768], [4.314, 3.704, 24.583], [8.95, 8.324, 20.313], [6.064, 9.279, 22.768], [5.976, 1.284, 20.474], [7.718, 0.16, 20.882], [7.684, 5.87, 20.845], [0.812, 1.264, 24.535], [6.471, 3.051, 19.488], [7.512, 5.776, 15.362], [2.562, 2.558, 24.16], [9.408, 3.955, 12.183], [7.811, 8.955, 24.585], [0.81, 8.956, 24.586], [0.619, 4.876, 20.856], [10.087, 1.412, 14.869], [2.964, 6.716, 20.319], [2.561, 7.809, 24.162], [4.313, 8.954, 24.584], [0.813, 3.707, 24.588], [2.711, 10.357, 18.628], [7.813, 1.264, 24.534], [7.031, 7.133, 18.721], [4.312, 1.262, 24.529], [2.563, 4.031, 22.771], [9.562, 1.31, 22.578], [6.063, 7.807, 24.158], [9.562, 7.808, 24.158], [2.441, 5.227, 18.955], [9.533, 9.737, 18.12], [8.774, 8.23, 13.716], [0.849, 0.021, 20.876], [9.811, 1.958, 19.461], [1.177, 7.515, 20.399], [0.276, 3.551, 19.349], [2.758, 2.98, 13.708], [4.786, 9.091, 17.011], [4.477, 10.344, 10.422], [5.463, 6.043, 12.675], [8.998, 7.211, 15.501], [6.642, 0.58, 11.549], [4.412, 2.746, 17.599], [3.452, 5.472, 13.11], [1.377, 7.673, 16.16], [8.822, 4.341, 14.822], [5.86, 1.66, 17.222], [5.685, 9.177, 15.076], [7.378, 2.09, 13.823], [8.523, 2.517, 15.047], [6.833, 7.794, 20.682], [5.133, 5.27, 18.436], [6.034, 7.204, 16.01], [0.571, 4.09, 17.585], [2.439, 7.749, 13.72]]}, "structure_after_r2SCAN": {"cell_angstrom": [10.5, 10.5, 30.0], "elements": "Si Si Si Si O Si O O O O O O O O Si O Si O O O O Si Si O Si O Si Si O Si O Si O O Si O O Si Si O Si O O O Si O Si O O O O O O O O Si O O O Si O O O O O O Si O O O Si O O O O Hf Hf Hf O O Hf O Hf O Hf O O Hf O O Hf Hf O O Hf Hf O O Hf Hf O O O O Hf O O Hf O Hf O O Hf O O O O O O O Hf O O O O Hf Hf O O O O O Hf Hf O O O O O O O O Hf Hf O O Ta O O O Ta O O O Po O O O O O O Ta Po O Ta Po O O O Po", "tags": "10110101010010101001100110010000001010010001110011011111001011010101111012222222211112211112212111111122111221212121221211121121221112221212222211111111111111111111111111", "positions_angstrom": [[0.806, -0.091, 14.839], [0.029, 0.477, 6.403], [2.754, 1.374, 12.942], [1.902, 2.296, 10.074], [0.359, 4.674, 5.764], [9.511, 2.744, 11.042], [9.82, 3.483, 7.786], [9.201, 1.312, 11.679], [0.684, 6.24, 7.974], [8.583, 9.344, 12.307], [0.181, 1.954, 5.752], [3.672, 9.9, 8.056], [-0.022, 7.643, 10.063], [10.15, 7.222, 5.775], [4.427, 3.714, 9.716], [7.643, 7.976, 5.853], [10.331, 6.197, 9.352], [6.54, 6.491, 7.651], [8.519, 3.264, 5.483], [5.152, 2.489, 10.538], [6.209, 4.697, 14.221], [5.299, 6.483, 8.663], [2.772, 0.63, 7.454], [4.428, 7.244, 13.278], [5.151, 1.015, 11.296], [7.267, 3.893, 7.706], [9.726, 9.904, 8.924], [2.633, 4.305, 13.801], [4.418, 3.445, 8.155], [9.18, 8.419, 6.28], [9.658, 9.838, 5.604], [4.358, 3.107, 6.584], [4.987, 6.878, 5.572], [2.139, 1.494, 8.682], [10.524, 5.231, 12.158], [1.559, 10.446, 6.612], [1.53, 8.571, 12.104], [0.732, 6.16, 6.344], [6.57, 6.749, 6.063], [5.16, 7.955, 9.362], [3.713, 6.039, 6.235], [9.44, 8.628, 7.899], [3.912, 6.239, 7.839], [4.353, 1.112, 12.718], [4.003, 9.128, 9.44], [3.406, 8.918, 14.918], [8.556, 4.02, 8.66], [9.779, 0.637, 7.848], [1.975, 0.216, 13.759], [9.838, 6.582, 12.724], [2.232, 6.563, 5.842], [0.354, 2.668, 10.166], [5.205, 5.216, 9.801], [1.259, 9.937, 16.326], [8.33, 3.167, 10.001], [8.186, 0.096, 11.368], [7.074, 5.351, 5.412], [8.817, 5.601, 8.984], [2.679, 5.034, 15.248], [9.993, 3.36, 6.175], [0.441, 5.314, 10.574], [2.201, 1.44, 11.418], [3.708, 4.437, 5.887], [0.569, 9.965, 9.848], [3.584, 1.677, 6.496], [1.349, 5.009, 13.048], [7.146, 3.866, 6.081], [2.853, 3.633, 10.124], [2.649, 8.337, 9.835], [8.412, 10.106, 9.836], [1.211, 8.616, 10.536], [5.812, 2.971, 5.851], [3.276, 6.999, 17.85], [1.105, 6.083, 24.445], [8.109, 6.083, 24.438], [4.608, 9.964, 22.967], [6.358, 2.129, 24.068], [8.108, 9.966, 22.969], [6.358, 3.599, 22.675], [9.86, 6.128, 22.482], [9.857, 2.128, 24.074], [5.714, 0.382, 15.713], [10.265, 8.146, 16.688], [4.522, 1.948, 20.463], [2.951, 0.506, 20.294], [6.359, 6.127, 22.482], [9.858, 3.6, 22.684], [2.966, 8.882, 17.033], [10.584, 8.971, 14.406], [6.322, 0.08, 18.529], [9.819, 10.104, 19.92], [8.108, 4.714, 22.965], [8.104, 3.276, 24.495], [2.295, 2.3, 19.462], [1.108, 4.716, 22.97], [5.407, 6.818, 17.822], [4.709, 10.048, 20.869], [7.287, 7.05, 13.459], [1.804, 5.539, 17.113], [4.148, 3.452, 19.224], [10.703, 6.596, 17.955], [7.89, 1.994, 16.71], [2.854, 0.88, 22.485], [2.857, 8.852, 22.684], [10.214, 6.188, 20.143], [9.492, 4.418, 19.093], [7.616, 4.682, 16.987], [1.106, 9.966, 22.97], [6.36, 0.876, 22.485], [7.465, 4.453, 18.888], [2.854, 6.131, 22.487], [4.954, 7.31, 19.854], [4.608, 4.715, 22.966], [4.369, 4.734, 20.853], [4.61, 6.081, 24.44], [7.952, 9.161, 15.028], [9.857, 8.851, 22.679], [4.609, 3.274, 24.493], [9.187, 7.921, 20.26], [6.359, 8.849, 22.678], [6.251, 0.888, 20.395], [7.985, -0.246, 20.795], [7.955, 5.459, 20.738], [1.107, 0.834, 24.445], [6.791, 2.617, 19.312], [7.742, 5.512, 15.289], [2.858, 2.128, 24.07], [9.608, 3.883, 12.184], [8.106, 8.525, 24.495], [1.105, 8.526, 24.496], [0.884, 4.459, 20.744], [10.305, 1.147, 14.857], [3.217, 6.325, 20.277], [2.856, 7.379, 24.072], [4.608, 8.523, 24.494], [1.108, 3.276, 24.498], [2.953, 10.003, 18.595], [8.108, 0.834, 24.444], [7.263, 6.806, 18.641], [4.607, 0.832, 24.439], [2.858, 3.601, 22.681], [9.857, 0.88, 22.488], [6.358, 7.377, 24.068], [9.857, 7.378, 24.068], [2.68, 4.875, 18.85], [9.741, 9.396, 18.092], [8.873, 8.058, 13.671], [1.134, -0.374, 20.801], [10.108, 1.606, 19.38], [1.42, 7.105, 20.351], [0.564, 3.198, 19.206], [2.447, 2.694, 13.837], [4.993, 8.758, 16.974], [4.456, 10.301, 10.454], [5.587, 5.687, 12.652], [9.202, 6.963, 15.412], [6.656, 0.533, 11.534], [4.67, 2.408, 17.515], [3.872, 4.588, 12.768], [1.584, 7.384, 16.024], [9.073, 4.083, 14.781], [6.162, 1.355, 17.215], [5.864, 8.869, 15.066], [7.578, 1.81, 13.861], [8.762, 2.263, 15.04], [7.109, 7.403, 20.6], [5.399, 4.899, 18.383], [6.266, 6.92, 15.956], [0.895, 3.747, 17.418], [2.375, 7.593, 13.831]]}, "run_times": ["melt and quench of 2 cells with the learned potential PET-MAD, 64 runs (170 atoms): 2,126 to 9,686 s each on 4 vCPUs (AMD EPYC, Intel Xeon).", "r²SCAN relaxation, 126 runs (170 atoms): 477 to 2,727 s each on 16 vCPUs (AMD EPYC, Intel Xeon).", "HSE06 single point, 4 runs (170 atoms): 732 to 1,342 s each on 16 vCPUs (AMD EPYC, Intel Xeon)."]}